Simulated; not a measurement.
{"material": "amorphous Ge₄₀Te₆₀", "family": "selector and phase-change alloys", "design": {"base": "Ge", "second": "Te", "second_percent": 60, "third": null, "third_percent": 0, "fourth": null, "fourth_percent": 0}, "nominal_atomic_percent": {"Ge": 40.0, "Te": 60.0}, "method": "One cell of this glass, which learned potentials quenched from the melt and DFT then relaxed. One cell's values scatter about the glass's. The melts were cooled under a load, which was chosen to bring six trial glasses near their measured densities. So fast a quench leaves more disorder than a real glass has, and the composition may really crystallise or unmix. VASP then calculated the cells in r²SCAN+rVV10 at one k-point, without spin. A cell counts as relaxed if no force is over 0.15 eV/Å. A learned potential proposes how the ions follow a strain or a field, and directions in which it slides are pinned. That can leave one cell's modulus a fifth too high. The moduli are Voigt's averages, an upper bound. Neighbours are counted within 0.4 Å of the sum of their covalent radii but not across four-membered rings, and their means are over the atoms. The mean bond length averages each kind of bond's median. The formation energy is from the elements' crystals and molecules, whose runs had their own cutoff and k-meshes, with no correction. The electrons' responses are plain r²SCAN's. The spectrum is of independent electrons on a finer mesh, with the empty bands raised by HSE06's shift. Tauc's line is fitted where α is 100,000 to 400,000 per cm. The index is at 1550 nm, from that spectrum alone. The index leaves out the defects' absorption, below the Tauc gap or under 0.25 eV in r²SCAN. A nearly gapless cell's index can be a fifth from the others'.", "check_against_measurements": {"summary": "Against measurements on chalcogenide films and glasses, this method's mean error, and its root-mean-square error in a change, were: density 3% low and 4% (32 cases, and 1 with no value); Young's modulus 14% low and 20% (32 cases); index 7% high and 11% (18 cases); dielectric constant κ 4% high and 24% (8 cases, and 2 with no value); Tauc gap 22% low and 29% (27 cases). Over amorphous materials of all sorts, they were 1% high and 2% for 50 bond lengths, and 1% high and 13% for 53 coordination numbers. Between like materials the Tauc gap did no better than predicting no change. There were too few cases to judge dielectric constant κ. No formation energy or thermal conductivity was compared.", "properties": {"density": {"bar": "met", "least_change_taken_as_resolved": "10%"}, "Young's modulus": {"bar": "missed, with an error in a change of 20%, against a bar of 13% and 44% for predicting no change", "least_change_taken_as_resolved": "22%"}, "refractive index": {"bar": "missed, with an error in a change of 11%, against a bar of 3.5% and 22% for predicting no change", "least_change_taken_as_resolved": "13%"}, "mean bond length": {"bar": "missed, with an error in a change of 2.7% among films, against a bar of 2% and 22% for predicting no change", "least_change_taken_as_resolved": "4%"}, "mean coordination number": {"bar": "missed, with an error in a change of 13% (15% among films), against a bar of 10% and 69% for predicting no change", "least_change_taken_as_resolved": "17%"}}, "failed": {"Tauc gap, between like materials": "an error in a change of 29%, against a bar of 9% and 24% for predicting no change"}}, "atoms_in_the_cell": {"Ge": 40, "Te": 60}, "density_g_per_cm3": 5.437, "youngs_modulus_gpa": 26.125, "mean_coordination": 2.86, "mean_bond_length_angstrom": 2.689, "formation_energy_ev_per_atom": 0.064, "bulk_modulus_gpa": 18.32, "shear_modulus_gpa": 10.348, "failures": [], "structure_from_the_learned_potential": {"cubic_cell_side_angstrom": 14.684, "positions_angstrom": {"Ge": [[5.578, 4.393, 12.555], [9.801, 4.407, 13.629], [2.589, 8.704, 0.469], [4.808, 2.906, 1.522], [0.317, 13.188, 11.126], [8.546, 2.657, 10.387], [12.344, 13.425, 12.978], [7.678, 1.279, 3.65], [13.33, 7.947, 5.265], [2.4, 2.794, 9.412], [6.697, 10.834, 11.105], [0.038, 6.221, 2.4], [1.151, 1.024, 8.147], [6.836, 7.499, 4.017], [10.652, 0.126, 6.463], [8.74, 6.182, 9.188], [5.364, 11.379, 14.385], [3.754, 13.638, 6.486], [4.348, 14.168, 2.3], [11.876, 11.287, 5.974], [8.588, 5.072, 1.104], [0.723, 7.027, 8.572], [13.512, 1.497, 7.614], [13.384, 8.877, 0.398], [4.843, 10.724, 3.733], [12.844, 0.498, 5.441], [10.972, 1.829, 2.176], [4.665, 9.747, 7.609], [0.642, 0.407, 14.227], [3.817, 12.905, 10.496], [0.355, 6.544, 13.274], [2.52, 4.553, 11.235], [6.615, 8.346, 0.627], [8.795, 11.596, 4.004], [10.111, 9.143, 12.736], [10.017, 5.776, 11.339], [9.119, 9.054, 7.143], [7.347, 14.54, 7.415], [2.309, 3.047, 1.296], [0.428, 4.541, 5.654]], "Te": [[1.864, 0.81, 5.642], [9.734, 13.388, 13.095], [14.559, 3.086, 0.252], [2.491, 4.711, 3.336], [11.025, 3.458, 10.369], [13.504, 4.08, 7.912], [6.848, 5.545, 5.701], [7.132, 9.768, 5.35], [9.556, 12.424, 6.643], [13.727, 0.728, 11.769], [4.54, 8.058, 2.892], [5.169, 1.325, 7.359], [2.162, 12.805, 12.832], [6.109, 0.731, 0.829], [12.784, 5.581, 4.137], [0.556, 9.212, 13.191], [13.35, 1.888, 3.31], [13.043, 11.516, 11.35], [0.082, 8.981, 2.618], [1.209, 7.181, 5.835], [7.523, 10.879, 1.041], [12.332, 7.183, 7.753], [9.673, 14.315, 2.666], [3.59, 2.486, 12.95], [3.121, 4.257, 7.338], [11.149, 10.201, 0.231], [9.482, 11.345, 11.192], [8.818, 1.928, 6.272], [8.881, 7.422, 2.328], [1.97, 0.56, 2.28], [9.489, 6.352, 6.544], [0.615, 9.706, 9.097], [5.7, 13.684, 4.501], [3.443, 6.562, 8.906], [10.998, 9.941, 3.961], [8.059, 7.611, 13.002], [1.375, 13.176, 8.737], [9.329, 3.652, 3.204], [4.516, 1.386, 10.141], [7.503, 8.475, 9.202], [2.651, 6.075, 14.351], [4.616, 9.137, 13.317], [5.992, 13.125, 12.537], [3.264, 9.934, 10.007], [7.772, 2.738, 12.944], [3.402, 11.84, 1.435], [2.934, 10.847, 5.7], [11.87, 7.679, 11.461], [11.651, 0.232, 8.894], [14.556, 5.115, 11.193], [11.412, 2.288, 14.313], [4.823, 3.149, 4.103], [6.916, 4.302, 9.153], [8.133, 0.126, 9.942], [6.074, 11.967, 8.618], [12.98, 6.249, 0.266], [5.921, 5.131, 0.588], [12.102, 9.916, 8.262], [13.936, 12.826, 5.42], [13.369, 13.548, 0.649]]}}, "structure_relaxed_by_dft": {"cubic_cell_side_angstrom": 14.775, "positions_angstrom": {"Ge": [[5.564, 4.295, 12.603], [9.823, 4.454, 13.758], [2.51, 8.831, 0.284], [4.874, 2.837, 1.548], [0.29, 13.393, 11.217], [8.62, 2.737, 10.375], [12.392, 13.486, 13.164], [7.778, 1.361, 3.878], [13.362, 8.064, 5.214], [2.604, 2.937, 9.485], [6.792, 10.791, 11.242], [0.154, 6.338, 2.311], [1.243, 1.185, 8.288], [6.833, 7.606, 4.038], [10.793, 0.146, 6.535], [8.877, 6.268, 9.143], [5.339, 11.318, 14.515], [3.836, 13.786, 6.597], [4.39, 14.133, 2.292], [11.93, 11.4, 5.944], [8.573, 4.975, 1.165], [0.813, 7.134, 8.553], [13.675, 1.533, 7.653], [13.473, 8.875, 0.252], [4.754, 10.734, 3.828], [12.987, 0.464, 5.506], [11.02, 1.838, 2.254], [4.823, 9.762, 7.723], [0.573, 0.431, 14.399], [3.797, 12.909, 10.598], [0.376, 6.465, 13.249], [2.715, 4.632, 11.351], [6.61, 8.299, 0.644], [8.756, 11.721, 4.057], [10.235, 9.174, 12.765], [10.077, 5.852, 11.366], [9.249, 9.209, 7.044], [7.454, 14.542, 7.561], [2.339, 2.942, 1.592], [14.769, 4.676, 5.493]], "Te": [[1.973, 0.891, 5.795], [9.774, 13.372, 13.238], [0.066, 3.177, 0.354], [2.535, 4.607, 3.613], [11.117, 3.594, 10.284], [13.077, 4.078, 7.615], [6.75, 5.772, 5.853], [7.103, 9.906, 5.415], [9.619, 12.555, 6.686], [13.691, 0.759, 11.983], [4.533, 8.076, 2.871], [5.26, 1.224, 7.472], [2.156, 12.962, 12.903], [6.065, 0.672, 0.731], [12.758, 5.747, 3.953], [0.517, 9.128, 13.038], [13.42, 1.936, 3.413], [13.174, 11.626, 11.492], [0.043, 9.121, 2.452], [1.132, 7.184, 5.749], [7.508, 10.834, 1.098], [12.326, 7.3, 7.682], [9.732, 14.419, 2.874], [3.568, 2.434, 12.95], [3.199, 4.417, 7.352], [11.293, 10.287, 0.145], [9.535, 11.388, 11.27], [8.928, 1.914, 6.403], [8.908, 7.365, 2.29], [1.992, 0.439, 2.381], [9.468, 6.51, 6.452], [0.737, 9.898, 9.038], [5.697, 13.688, 4.542], [3.514, 6.769, 8.865], [10.922, 9.991, 4.006], [8.15, 7.669, 13.041], [1.246, 13.373, 8.802], [9.383, 3.673, 3.316], [4.662, 1.437, 10.308], [7.738, 8.637, 9.233], [2.512, 6.118, 14.657], [4.656, 9.056, 13.391], [5.903, 13.047, 12.634], [3.341, 10.01, 10.135], [7.836, 2.732, 12.968], [3.349, 11.828, 1.473], [2.963, 10.706, 5.827], [11.99, 7.717, 11.47], [11.828, 0.229, 8.954], [0.047, 4.958, 11.196], [11.386, 2.38, 14.493], [4.927, 3.046, 4.112], [6.99, 4.407, 9.163], [8.293, 0.173, 10.053], [6.272, 12.011, 8.79], [13.128, 6.229, 0.19], [5.913, 5.077, 0.557], [12.362, 10.056, 8.222], [14.036, 12.856, 5.356], [13.34, 13.712, 0.789]]}}, "run_times": ["melt and quench on a learned NEP in LAMMPS, and an anneal on PET-MAD-S 1.6, 6 runs (100 atoms): 1,169 to 1,546 s each on 4 vCPUs (AMD EPYC).", "r²SCAN+rVV10 relaxation in VASP, 6 runs (100 atoms): 440 to 2,478 s each on 16 vCPUs (AMD EPYC, Intel Xeon).", "r²SCAN response to a field in VASP, with no result, 3 runs: 59 to 77 s each on 16 vCPUs (Intel Xeon).", "r²SCAN+rVV10 elastic constants in VASP, 6 runs (100 atoms): 859 to 1,202 s each on 16 vCPUs (Intel Xeon).", "HSE06 levels in VASP, 4 runs (100 atoms): 180 to 220 s each on 16 vCPUs (AMD EPYC, Intel Xeon).", "r²SCAN optical spectrum in VASP, 4 runs (100 atoms): 360 to 454 s each on 16 vCPUs (Intel Xeon).", "r²SCAN response to a field in VASP (100 atoms): 2,493 s on 16 vCPUs (Intel Xeon).", "r²SCAN+rVV10 force constants in VASP (100 atoms): 424 s on 16 vCPUs (Intel Xeon)."]}